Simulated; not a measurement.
{"formula": "Bi6Cu3S10I", "space_group": "Pnma", "property": "a calculation that gave no result", "of": "relaxed structure and ground state", "method": {"name": "BEEF-vdW", "program": "VASP 6.6.1", "in_general": "The crystal is relaxed with density functional theory in VASP, a plane-wave PAW code, using BEEF-vdW, a nonlocal van der Waals functional that was trained on molecules, solids and surfaces, with spin. DFT starts from a learned potential's guess (PET-MAD or PET-OMat) where that lies near the starting structure, and from the starting structure too where the guess goes far. A few collinear magnetic orders are tried wherever a moment survives, and the relaxation keeps the starting symmetry unless such an order lowers it. All this is at 0 K, for perfectly ordered crystals, without zero-point energy, spin–orbit coupling or a Hubbard U. VASP gives the energies, forces and stresses, and our own optimiser moves the atoms and the cell, with the stress corrected for the finite cutoff."}, "notes": ["Its times may leave out other runs that it had begun."], "structure": {"relaxed_in": null, "starting_structure": "a measured one from the Crystallography Open Database", "before_relaxation": {"space_group": "Pnma", "cell": {"a": 17.476, "b": 4.008, "c": 27.391}, "sites": [["Bi", "4c", 0.0088, 0.25, 0.1457], ["Bi", "4c", 0.136, 0.25, 0.7421], ["Bi", "4c", 0.2433, 0.25, 0.345], ["Bi", "4c", 0.336, 0.25, 0.0738], ["Bi", "4c", 0.3998, 0.25, 0.5067], ["Bi", "4c", 0.4566, 0.25, 0.9375], ["Cu", "4c", 0.0509, 0.25, 0.3115], ["Cu", "4c", 0.3174, 0.25, 0.6191], ["Cu", "4c", 0.3503, 0.25, 0.7523], ["S", "4c", 0.0297, 0.25, 0.9464], ["S", "4c", 0.0836, 0.25, 0.5116], ["S", "4c", 0.1372, 0.25, 0.0764], ["S", "4c", 0.1425, 0.25, 0.8371], ["S", "4c", 0.1929, 0.25, 0.635], ["S", "4c", 0.24, 0.25, 0.2498], ["S", "4c", 0.3757, 0.25, 0.834], ["S", "4c", 0.4068, 0.25, 0.679], ["S", "4c", 0.4705, 0.25, 0.2522], ["S", "4c", 0.4746, 0.25, 0.1147], ["I", "4c", 0.2506, 0.25, 0.9546]]}}, "notes_on_the_results": {"notes": ["It was stopped before it finished."]}, "run_times": {"this_calculation": ["The learned potential PET-MAD, first guess at the structure, which DFT may not use (80 atoms): 14 s on 4 vCPUs (AMD EPYC).", "VASP, BEEF-vdW single point (80 atoms, 5 k-points, spin-polarised, light settings): 33 min on 32 vCPUs (Intel Xeon).", "The learned potential PET-OMat, finite-difference Hessian to precondition DFT's relaxation (80 atoms): 18 s on 4 vCPUs (Intel Xeon).", "VASP, BEEF-vdW relaxation, unfinished (80 atoms, 8 k-points): 10 h on 32 vCPUs (Intel Xeon).", "Together these used 338 vCPU-hours."]}}